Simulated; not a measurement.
{"formula": "V", "space_group": "Im-3m", "property": "relaxed structure and ground state", "method": {"name": "r²SCAN+rVV10", "program": "dft", "in_general": "The crystal is relaxed with density functional theory in a plane-wave PAW code, using r²SCAN+rVV10, with spin. That is r²SCAN, a meta-GGA functional, with the nonlocal rVV10 term for dispersion forces. DFT starts from a learned potential's guess (PET-MAD or PET-OMat) where that lies near the starting structure, and from the starting structure too where the guess goes far. A few collinear magnetic orders are tried wherever a moment survives, and the relaxation keeps the starting symmetry unless such an order lowers it. All this is at 0 K, for perfectly ordered crystals, without zero-point energy, spin–orbit coupling or a Hubbard U."}, "values": {"volume_Å3_per_atom": 13.16, "density_g_per_cm3": 6.43, "formation_energy_eV_per_atom": 0.0, "cohesive_energy_eV_per_atom": 4.93, "band_gap_eV": 0.0, "magnetic_order": "none"}, "structure": {"cell": {"a": 2.975}, "sites": [["V", "2a", 0, 0, 0]], "relaxed_in": "r²SCAN+rVV10", "starting_structure": "a measured one from the Crystallography Open Database", "before_relaxation": {"space_group": "Im-3m", "cell": {"a": 3.026}, "sites": [["V", "2a", 0, 0, 0]]}}, "measured": ["Measured at 300 K: a = 3.026 Å (Evans et al., Inorganic Chemistry, 2009; COD 4302557). The relaxed volume is 5.0% smaller."], "notes_on_the_results": {"notes": ["Relaxed V: space group Im-3m, 1 atom in the primitive cell, 13.16 Å³ per atom, 6.43 g/cm³", "Neighbours: V has 14 V (8 at 2.58 and 6 at 2.97 Å).", "Formation energy: 0.000 eV per atom, from bcc V (space group Im-3m).", "Magnetism: no moments.", "This is the lowest state found from four collinear starts. On the structure relaxed from parallel spins, rougher runs with fewer k-points give the states these energies in meV per V: parallel, −0.7; no moments, 0. With each relaxed and with the full k-points, none of them keeps its moments.", "Band gap (r²SCAN+rVV10): none, so it is a metal. The density of states at the Fermi level, averaged over about 0.1 eV, is 1.65 per eV per atom."]}, "run_times": {"this_calculation": ["r²SCAN+rVV10 single point, 5 runs: from 1 s (1 atom, 16×16×16 k-mesh, light settings) to 15 s (2 atoms, 2,048 k-points, spin-polarised, light settings) on 4 vCPUs (AMD EPYC), summing to 25 s.", "r²SCAN+rVV10 relaxation, 5 runs (1 atom, 4 steps): from 6 s (26×26×26 k-mesh) to 32 s (26×26×26 k-mesh, spin-polarised) on 4 vCPUs (AMD EPYC), summing to 78 s.", "r²SCAN+rVV10 single point with band energies (1 atom, 15×15×15 k-mesh, bands at 467 k-points): 2 s on 4 vCPUs (AMD EPYC).", "Together these used 7.0 vCPU-minutes."]}}